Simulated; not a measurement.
{"formula": "Ce(BH4)3", "space_group": "Fm-3c", "property": "Bader charges", "method": {"name": "r²SCAN, with Bader's analysis of the density", "program": "our DFT code", "known_error": "In our tests on over 100 crystals, our DFT code's and VASP's mean charges of an element differed by 0.01 e in the median, and by about 0.3 e at most, in perchlorates, where our DFT code's match a calculation with all the electrons."}, "notes": ["A Bader charge is not an oxidation state: in a salt it's usually smaller, and in an alloy it also counts how the atoms share the space.", "Our own script averages the atoms' charges, and gives any maximum of the density on a bond between two like atoms of a non-metal or metalloid to those atoms.", "The remaining notes are on the crystal's structure and ground state.", "r²SCAN leaves the 4f electron of trivalent Ce at the Fermi level, which can make an insulator a metal. A partly filled 4f shell has several states in r²SCAN, and a calculation can end in one that is up to 0.1 eV per atom above the lowest.", "r²SCAN can choose the wrong magnetic order, or give one to a crystal that really has none."], "caution": "The crystal's structure or ground state is in some doubt; see the notes after the results.", "values": {"mean_charges_e": {"Ce": 2.07, "B": 1.8, "H": -0.62}, "mean_basin_volumes_Å3": {"Ce": 18.7, "B": 3.6, "H": 10.1}}, "structure": {"cell": {"a": 11.538}, "sites": [["Ce", "8b", 0, 0, 0], ["B", "24c", 0.25, 0, 0], ["H", "96i", 0, 0.0883, 0.191]], "relaxed_in": "r²SCAN", "starting_structure": "a calculated one from the Open Quantum Materials Database"}, "ground_state": {"method": "r²SCAN", "program": "our DFT code", "energy_above_hull_meV_per_atom": 0, "magnetic_order": "ferromagnetic", "kind_of_order_is_decided_in_this_method": false}, "notes_on_the_results": {"notes": ["The basins leave out 21% of the cell, where the density is under 0.001 electrons per bohr³.", "The remaining notes are on the crystal's structure and ground state.", "The magnetic order is undecided, since the lowest states are too close to rank with confidence.", "A distortion to a lower symmetry shifts atoms by up to 0.01 Å, which is averaged out in the structure that is given.", "Beside the open 4f shell of trivalent Ce, the gap in r²SCAN usually opens at the 4f levels, and one of this size was typically a third of HSE06's in our tests."]}, "run_times": {"this_property": ["Our DFT code, r²SCAN single point with Bader charges (64 atoms, 64 k-points, spin-polarised): 66 s on 16 vCPUs (Intel Xeon)."]}}